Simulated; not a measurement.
{"formula": "Y3AgSnS7", "space_group": "P6_3", "property": "electric field gradients and quadrupole couplings", "method": {"name": "r²SCAN", "program": "dft", "known_error": "In our tests on 74 crystals, 83 quadrupole couplings of various elements lay typically 10% from the measured ones, and within 25% four times in five, though small ones can be far off."}, "notes": ["The gradients are for atoms at rest. Vzz is the tensor's principal value of largest size. A coupling is the size of eQVzz/h, for the isotope's tabulated quadrupole moment Q (Stone, IAEA, INDC(NDS)-0833, 2021). A site's number counts its element's sites in the structure's order.", "Spin–orbit coupling is left out, which can move the gradients at and beside Sn. In our tests it moved some heavy elements' by next to nothing, and Bi's in Bi₂Se₃ by over half.", "The remaining notes are on the crystal's structure and ground state.", "r²SCAN puts Cu's and Ag's filled d levels too high, so such a compound's gap is typically 0.6 to 1.1 eV too narrow, and can close."], "values": {"sites": {"Ag": {"Vzz_1e21_V_per_m2": 9.08, "asymmetry": 0.0}, "Y": {"Vzz_1e21_V_per_m2": -4.83, "asymmetry": 0.3}, "Sn": {"Vzz_1e21_V_per_m2": -3.65, "asymmetry": 0.0}, "S1": {"Vzz_1e21_V_per_m2": 14.1, "asymmetry": 0.0, "Vzz_axis": "along c (towards a neighbouring Sn)", "isotope": "33S", "quadrupole_coupling_size_MHz": 23.6, "highest_NQR_line_MHz": 11.8}, "S2": {"Vzz_1e21_V_per_m2": 11.2, "asymmetry": 0.1, "Vzz_axis": "towards a neighbouring Sn", "isotope": "33S", "quadrupole_coupling_size_MHz": 18.7, "highest_NQR_line_MHz": 9.37}, "S3": {"Vzz_1e21_V_per_m2": 2.8, "asymmetry": 0.64, "Vzz_axis": "towards a neighbouring Ag", "isotope": "33S", "quadrupole_coupling_size_MHz": 4.69, "highest_NQR_line_MHz": 2.5}}}, "structure": {"cell": {"a": 9.785, "c": 6.264}, "sites": [["Ag", "2a", 0, 0, 0], ["Y", "6c", 0.1535, 0.3628, 0.2445], ["Sn", "2b", "1/3", "2/3", 0.806], ["S", "2b", "1/3", "2/3", 0.4247], ["S", "6c", 0.0847, 0.5626, -0.0108], ["S", "6c", 0.1223, 0.2717, 0.661]], "relaxed_in": "r²SCAN", "starting_structure": "a guess, made by putting other elements into another crystal's structure, and relaxing or resizing it with learned potentials"}, "ground_state": {"method": "r²SCAN", "program": "dft", "energy_above_hull_meV_per_atom": 41, "magnetic_order": "none"}, "notes_on_the_results": {"notes": ["By Löwdin's projections, S1's p orbital along the axis of Vzz holds 1.34 electrons, and the two across it 1.69 each on average; S2's p orbital along the axis of Vzz holds 1.37 electrons, and the two across it 1.67 each on average; S3's p orbital along the axis of Vzz holds 1.61 electrons, and the two across it 1.62 each on average. These counts move charge from anions to cations, so they compare only between sites with like neighbours, and to about 0.03 electron. In our tests such counts followed large changes of a gradient, but not always those of about 10%."]}, "run_times": {"this_property": ["r²SCAN single point with electric field gradients (24 atoms, 96 k-points): 13 s on 16 vCPUs (AMD EPYC).", "r²SCAN single point (24 atoms, 96 k-points): 18 s on 16 vCPUs (AMD EPYC).", "Together these used 8.3 vCPU-minutes."]}}